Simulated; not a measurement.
{"formula": "Be5Te3Se2", "space_group": "I-4m2", "property": "point defect", "of": {"defect": "Li on Be's site", "site": ["Be", "2a", 0, 0, 0]}, "method": {"name": "r²SCAN supercell at one k-point, searched from several starting structures in PBEsol, corrected for its size, and set against HSE06's band edges", "program": "VASP 6.6.1, with our DFT code for the band edges and the permittivity, and pydefect 0.10.1 for the correction", "known_error": "Twenty-four acceptors' levels were 0.26 eV from measured ones on average, and mostly too deep; formation energies were 0.5 eV off for Schottky and Frenkel pairs, nearly all in halides, and a like calculation of neutral oxygen vacancies was 0.8 eV off."}, "notes": ["The remaining notes are on the crystal's structure and ground state.", "The gap in r²SCAN is typically 20 to 30% too narrow, by our tests.", "With spin–orbit coupling a gap in r²SCAN is usually too narrow, so it needn't be nearer the real one than the gap without."], "caution": "Some of these results are doubtful; see the notes after them.", "structure": {"cell": {"a": 3.871, "c": 27.197}, "sites": [["Be", "2a", 0, 0, 0], ["Be", "4e", 0, 0, 0.1968], ["Be", "4e", 0, 0, 0.4098], ["Te", "2c", 0, 0.5, 0.25], ["Te", "4f", 0, 0.5, 0.6437], ["Se", "4f", 0, 0.5, 0.0451]], "relaxed_in": "r²SCAN", "starting_structure": "a calculated one, made by putting other elements into a structure from the Materials Project or the Crystallography Open Database and relaxing it with the learned potential PET-OMat"}, "values": {"host_band_gap_eV": 2.66, "stable_charges": [0, -1], "transition_levels": [{"charges": "0/-1", "above_valence_band_eV": 0.11, "below_conduction_band_eV": 2.55, "kind": "shallow acceptor"}], "formation_energy_with_fermi_level_at_valence_band_top_eV": {"0": 1.02, "-1": 1.13}, "formation_energy_with_fermi_level_in_mid_gap_eV": -0.2, "growth_for_these_energies": {"favours_the_defect": "most", "chemical_potentials_from_elements_at_0_K_eV": {"Li": -1.79, "Be": -0.93}, "in_equilibrium_with": ["the phases into which the crystal would decompose, in its place", "elemental Te", "solid BeTe from the Materials Project", "solid Li₂Te from the Materials Project"]}}, "ground_state": {"method": "r²SCAN", "program": "our DFT code", "energy_above_hull_meV_per_atom": 34, "magnetic_order": "none"}, "notes_on_the_results": {"notes": ["Charges from +1 to −1 were calculated, in a supercell of 90 atoms whose images lie 11.6 Å apart. There, at one mean-value k-point, away from Γ, VASP relaxed ten defect structures with PBEsol, and then, with r²SCAN, the best at each charge that the defect held. A relaxation stops, often at its first step in the second functional, once it is predicted to gain under 4 meV more in the first or 8 meV in the second, and that gain is counted. One that runs out of steps may have up to 50 meV left. The size correction (after Kumagai and Oba) uses a static permittivity of 8.0 to 8.2 by axis. Of three sites it is on the one that is lowest at a charge of −1, by 0.25 and 0.55 eV in PBEsol. Its other charges were started only there, and on another site its levels may differ.", "Aligned by the mean electrostatic potential, HSE06's valence-band top lies 0.30 eV below r²SCAN's, and its conduction-band bottom 0.03 eV above r²SCAN's, whose gap is 2.33 eV with the supercell's settings. These values leave out spin–orbit coupling, which narrows the ground state's gap by 0.27 eV. Unless it is said below, a deep level stays put while those edges move, so its depth changes by that edge's shift.", "The level (0/−1) is shallow: no deeper state of its hole was found by a search that began in PBEsol, and a hydrogen-like model with a calculated band mass of 0.53 free-electron masses binds it by roughly 0.11 eV.", "At a charge of −1, it has 4 Se at 2.46 Å, where Be had 4 Se at 2.29 Å.", "These energies put the crystal 34 meV per atom above its competing phases of other formulas, so it is taken as level with them, which narrows the chemical potentials' range or fixes them.", "With the Fermi level less than 1.53 eV below the conduction-band bottom its energy is below zero, so it would form until it had pushed the Fermi level back.", "Only the nearest neighbours are listed, so longer bonds may be left out. HSE06 often makes so wide a gap too narrow, by a few tenths of an eV or, in the widest, by over 2 eV, so levels may lie further from one edge or both than is given, and one just inside the true gap may be missed. The edges' error also passes into the formation energies of charged states, and of those with a shallow or localised carrier."]}, "run_times": {"this_property": ["Our DFT code, r²SCAN single point (10 atoms, 49 k-points): 9 s on 4 vCPUs (AMD EPYC).", "Our DFT code, HSE06 single point with band energies (10 atoms, 49 k-points, bands at 3 k-points): 67 s on 16 vCPUs (AMD EPYC).", "Our DFT code, r²SCAN single point with band energies (10 atoms, 144 k-points, bands at 4 k-points): 11 s on 4 vCPUs (AMD EPYC).", "Our DFT code, r²SCAN DFPT Γ-point phonons, permittivity and Born charges with their ground state (10 atoms, 81 k-points, further k-points of its own for the field's response): 34 s on 16 vCPUs (AMD EPYC).", "pydefect, finite-size charge corrections, 9 runs: 2 to 3 s each on 4 vCPUs (AMD EPYC), summing to 25 s.", "Its runs, timed or not, include those on the perfect crystal, and any on an element, but not those behind its hull of competing phases."]}}